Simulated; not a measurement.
{"property": "hyperfine couplings of a paramagnetic defect, as ESR and ENDOR would see them", "host": "monoclinic HfO₂", "formula": "HfO2", "defect": "S on a site of O next to Zr on a site of Hf", "symbol": "S_O–Zr_Hf", "charge": 1, "spin_S": "1/2", "lies_on": "site 2 of O's 2 kinds (3 Hf at a mean 2.08 Å in the crystal)", "method": "Every coupling is calculated by DFT, and not measured, in the plane-wave PAW program VASP 6.6.1 (a patched build), with the tensors as in Szász, Hornos, Marsman and Gali (Phys. Rev. B 88, 075202). Each is under its method's name: the screened hybrid HSE06; DD-PBE0, an unscreened hybrid with a share of 1/ε∞ = 0.22 of exact exchange (with ε∞ from r²SCAN in our DFT code); the meta-GGA r²SCAN; or the GGA PBEsol. With less exact exchange a trapped carrier tends to spread further. The cell has 144 sites, on r²SCAN's lattice from our DFT code, with the Γ point alone, a cutoff of 400 eV and the PAW files Hf_sv, O, S_GW and Zr_sv_GW. The starting structure and the spin came from an earlier search over sites, shapes and spins, in r²SCAN and HSE06 in our DFT code. HSE06 relaxed it at that spin, aiming at forces under 0.05 eV/Å. Each method was then made self-consistent at that one structure and spin, from HSE06's orbitals. The contact term includes VASP's perturbative term for the core's polarisation at O, which VASP finds with a GGA's potential in every method. It leaves out the frozen core's polarisation at Hf, S and Zr. No quadrupole coupling is given for Hf, as the field gradient there depends too much on the PAW file or on spin–orbit coupling. The calculation is scalar-relativistic, with no spin–orbit coupling, and so has no g shift and no orbital term. It has no vibrations either. Nuclear spins, moments and abundances are from EasySpin's table, after Stone (IAEA INDC(NDS)-0658 and 0650).", "lab_check": "For nuclei other than transition-metal guests' own, the method passed its check against 73 measured couplings of 45 centres: HSE06's median error in a coupling's size was 7%, with 65 within 30%. DD-PBE0's was 7%, r²SCAN's 10% and PBEsol's 19%. HSE06's median error in 16 measured quadrupole couplings' sizes was 8%, and 58 of 71 centres had the point group of their source's model. Signs weren't checked, and many of the measured values were read from abstracts or from others' tables. Another 8 measured centres have no finished calculation.", "known_error": "In tests in HSE06 on a few centres, the largest coupling of the atom with the most spin changed by up to 7% in a cell twice as large (5 centres, in SiC, AlN, Si₃N₄ and HfO₂), by up to 3% with a higher cutoff and finer grids (9 centres), and by under 1% when relaxed further (10). In the first two of those tests, weaker couplings changed by up to 11% and 6%. All of those were at the Γ point. For five more centres in smaller cells of InGaZnO₄, In₂O₃ and ZnO, three of them at a mean-value point, the higher cutoff and finer grids changed none by over 4%. In narrower gaps the spin reaches further, and the errors are larger: for Se⁺ in Si, in PBEsol, 512 sites on a mesh changed the nearest Si's coupling by about 20%, and a weaker one by over a factor of two. Each PAW file was tested on a few small radicals or free ions, against all-electron X2C in PySCF in the same functional, with the coupling's operator by our own code. Each isotope below has VASP's error in a for the worst test with s-like spin, and for the worst with pure p or d spin, whose a comes from polarisation alone, where there was such a test. Those errors are percentages of the all-electron HSE06 value, and a positive one lies on the side away from zero. With p or d spin, much of r²SCAN's and PBEsol's difference from HSE06 in a is this error in the core's treatment, so b and the atoms' spins compare the functionals more fairly. The field gradients weren't tested in that way. Quadrupole couplings of B, Zn, Ga, Ge and In may be somewhat off. Searching 61 defects again, with three times the random moves, found a lower state at 7 of their 183 stable charges (4%).", "definitions": "Couplings are for H = S·A·I, with the state's whole spin S, and include the sign of the isotope's magnetic moment. The isotropic part a is the contact term. The axial part b is half of the dipolar principal value of largest size, so an axial tensor has a + 2b along its axis and a − b across it. At g = 2, 28.0 MHz splits a line by 1 mT. Vzz is the electric field gradient's principal value of largest size, and η is |Vxx − Vyy|/|Vzz|. In the methods other than HSE06, b and Vzz are from the principal values whose axes lie nearest to HSE06's. An atom's spin is the net spin, in electrons, of all the space that is nearer to it than to any other atom, so a vacancy's is shared among its neighbours. The parts by angular momentum are those within its PAW sphere, which misses much of a diffuse orbital and can take in some of a neighbour's. Places are in Å from the defect's middle. They and the axes are in the Cartesian frame of the primitive cell below. A small v is a vacancy.", "notes": ["In the search this charge was never the lowest, at any Fermi level in the gap, so it would be seen only out of equilibrium, as after light or irradiation.", "A list of an atom's neighbours stops at twelve, so more can lie within its range of lengths.", "A small a of Zr is rough, and wasn't used in finding the point group. The couplings were calculated with VASP's fine grid doubled. "], "structure_in_HSE06": {"in_words": "One Zr lies on a 7-fold site of Hf, with 6 O at 2.04 to 2.23 Å and 1 S at 2.89 Å. One S lies between the sites, with 8 O at 2.35 to 3.00 Å, 3 Hf at 2.43 to 2.78 Å and 1 Zr at 2.89 Å. A 3-fold site of O is empty, 2.22 Å from the Zr and 1.01 Å from the S. Those two atoms are 2.89 Å apart.", "atoms_as_element_x_y_z_spin": ["Zr -0.42 -0.32 -1.60 0.02", "S 0.08 -0.05 1.24 0.54", "O 0.76 1.24 -2.17 0.00", "O 1.35 -1.29 -1.19 0.03", "O -1.05 -1.75 -2.96 0.00", "O -1.88 0.91 -0.55 0.01", "O -1.53 0.76 -3.18 0.00", "O -1.46 -1.83 -0.33 0.05", "Hf -1.00 2.12 1.13 0.01", "Hf 2.33 -0.80 0.66 0.00", "O -0.17 1.40 3.06 0.27", "O 1.08 -2.43 1.26 0.03", "O 0.87 2.93 1.31 0.00", "Hf -1.27 -0.29 3.66 -0.01", "O -2.49 0.83 2.08 0.00", "O -1.97 -1.78 2.28 0.00", "O 2.77 0.75 2.05 0.01", "O 3.15 0.81 -0.55 0.00"]}, "spin_on_all_atoms_by_element": {"HSE06": {"Hf": 0.0, "O": 0.43, "S": 0.55, "Zr": 0.02}, "DD-PBE0": {"Hf": 0.0, "O": 0.43, "S": 0.54, "Zr": 0.02}, "r²SCAN": {"Hf": 0.0, "O": 0.45, "S": 0.53, "Zr": 0.02}, "PBEsol": {"Hf": 0.02, "O": 0.47, "S": 0.49, "Zr": 0.03}}, "isotopes": {"³³S": {"I": "3/2", "γ/2π_MHz/T": 3.272, "Q_barn": -0.0678, "natural_abundance_percent": 0.76, "tests_on_radicals": {"with s-like spin": {"all_electron_a_in_HSE06_MHz": 230, "VASP's_error_percent": {"HSE06": 1, "r²SCAN": -3, "PBEsol": 3}}, "with pure p spin": {"all_electron_a_in_HSE06_MHz": 34.3, "VASP's_error_percent": {"HSE06": -1, "r²SCAN": -18, "PBEsol": 18}}, "VASP's_error_in_b_in_HSE06_percent": 0}}, "⁹¹Zr": {"I": "5/2", "γ/2π_MHz/T": -3.975, "Q_barn": -0.176, "natural_abundance_percent": 11.22, "tests_on_radicals": {"with pure d spin": {"all_electron_a_in_HSE06_MHz": 241, "VASP's_error_percent": {"HSE06": 16, "r²SCAN": 58}}, "with s-like spin": {"all_electron_a_in_HSE06_MHz": -255, "VASP's_error_percent": {"HSE06": -12, "r²SCAN": -9, "PBEsol": -10}}, "VASP's_error_in_b_in_HSE06_percent": 0}}, "¹⁷O": {"I": "5/2", "γ/2π_MHz/T": -5.774, "Q_barn": -0.0256, "natural_abundance_percent": 0.038, "tests_on_radicals": {"with s-like spin": {"all_electron_a_in_HSE06_MHz": -275, "VASP's_error_percent": {"HSE06": 3, "r²SCAN": 15, "PBEsol": 6}}, "with pure p spin": {"all_electron_a_in_HSE06_MHz": -58.8, "VASP's_error_percent": {"HSE06": 5, "r²SCAN": 69, "PBEsol": 19}}, "VASP's_error_in_b_in_HSE06_percent": 2}}, "¹⁷⁷Hf": {"I": "7/2", "γ/2π_MHz/T": 1.728, "Q_barn": 3.37, "natural_abundance_percent": 18.6, "tests_on_radicals": {"with pure d spin": "none", "with s-like spin": {"all_electron_a_in_HSE06_MHz": 511, "VASP's_error_percent": {"HSE06": 10, "r²SCAN": 10, "PBEsol": 12}}, "VASP's_error_in_b_in_HSE06_percent": -7}}}, "about_the_shells": "No symmetry was imposed on the runs. The approximate point group has those of the crystal's operations that keep the nearby atoms within 0.07 Å (0.2 Å in a flexible network, if its bonds match), and the main spins and their couplings within 15%, in HSE06 or on a mesh if one was run. Spins and tensors are averaged over it, since the supercell and its k-point often have less symmetry than the defect. Where they split like nuclei by more than that, the group found is too low. A shell is the nuclei of one element that lie about as far from the defect's middle and whose principal values match within about 5% of the largest, by symmetry or by chance. Its values are their mean, and its place, neighbours and axis are those of one of them. Only the defect's own atoms, those with the most spin and the most strongly coupled are given, and none that lies nearly as close to the defect's image in the next cell. The values are for one frozen structure, whose spin can be gathered on fewer atoms than ESR finds. A real centre that hops or tunnels between like distortions shows their average, and one on another of the host's sites may differ.", "approximate_point_group": "C1", "shells": [{"nucleus": "³³S", "count": 1, "role": "the defect's own and the one with the most spin in HSE06", "place_Å": "0.08 -0.05 1.24", "neighbours": "2 O at 2.35 to 2.58 Å, 3 Hf at 2.43 to 2.78 Å and 1 Zr at 2.89 Å", "spin_on_each_atom": {"HSE06": 0.545, "DD-PBE0": 0.54, "r²SCAN": 0.525, "PBEsol": 0.488}, "spin_in_its_sphere_in_HSE06": {"s": 0.014, "p": 0.36, "d": 0.005}, "isotropic_a_MHz": {"HSE06": 27.7, "DD-PBE0": 24.9, "r²SCAN": 49.8, "PBEsol": 25.9}, "axial_b_MHz": {"HSE06": 58.7, "DD-PBE0": 58.3, "r²SCAN": 56.2, "PBEsol": 52.3}, "principal_values_in_HSE06_MHz": [145, -31.3, -30.7], "axis_of_b_in_HSE06": "0.25 0.69 0.67", "quadrupole_coupling_eQVzz/h_MHz": {"HSE06": -32.5, "DD-PBE0": -32.2, "r²SCAN": -30.2, "PBEsol": -28.8}, "η_in_HSE06": 0.17}, {"nucleus": "⁹¹Zr", "count": 1, "role": "the defect's own", "place_Å": "-0.42 -0.32 -1.60", "from_the_nearest_atom_with_the_most_spin_Å": 2.89, "neighbours": "6 O at 2.04 to 2.23 Å and 1 S at 2.89 Å", "spin_on_each_atom": {"HSE06": 0.024, "DD-PBE0": 0.024, "r²SCAN": 0.023, "PBEsol": 0.026}, "spin_in_its_sphere_in_HSE06": {"s": 0.001, "p": 0.001, "d": 0.008}, "isotropic_a_MHz": {"HSE06": -4.06, "DD-PBE0": -3.7, "r²SCAN": -3.69, "PBEsol": -3.58}, "axial_b_MHz": {"HSE06": -2.98, "DD-PBE0": -2.98, "r²SCAN": -3.05, "PBEsol": -2.96}, "principal_values_in_HSE06_MHz": [-10.0, -1.22, -0.95], "axis_of_b_in_HSE06": "0.34 0.30 0.89", "quadrupole_coupling_eQVzz/h_MHz": {"HSE06": -50.9, "DD-PBE0": -50.7, "r²SCAN": -50.0, "PBEsol": -48.2}, "η_in_HSE06": 0.7}, {"nucleus": "¹⁷O", "count": 1, "place_Å": "-0.17 1.40 3.06", "from_the_nearest_atom_with_the_most_spin_Å": 2.35, "neighbours": "3 Hf at 2.06 to 2.23 Å and 1 S at 2.35 Å", "spin_on_each_atom": {"HSE06": 0.272, "DD-PBE0": 0.271, "r²SCAN": 0.265, "PBEsol": 0.252}, "spin_in_its_sphere_in_HSE06": {"s": 0.008, "p": 0.236}, "isotropic_a_MHz": {"HSE06": -53.2, "DD-PBE0": -50.7, "r²SCAN": -62.9, "PBEsol": -34.7}, "core's_part_of_a_in_HSE06_MHz": 39.3, "axial_b_MHz": {"HSE06": -45.8, "DD-PBE0": -45.4, "r²SCAN": -44.3, "PBEsol": -40.1}, "principal_values_in_HSE06_MHz": [-145, -7.82, -7.06], "axis_of_b_in_HSE06": "-0.27 0.60 0.75", "quadrupole_coupling_eQVzz/h_MHz": {"HSE06": -3.17, "DD-PBE0": -3.16, "r²SCAN": -3.09, "PBEsol": -2.85}, "η_in_HSE06": 0.31}, {"nucleus": "¹⁷O", "count": 1, "place_Å": "-1.46 -1.83 -0.33", "from_the_nearest_atom_with_the_most_spin_Å": 2.82, "neighbours": "3 Hf at 2.16 to 2.27 Å and 1 Zr at 2.23 Å", "spin_on_each_atom": {"HSE06": 0.05, "DD-PBE0": 0.051, "r²SCAN": 0.054, "PBEsol": 0.058}, "spin_in_its_sphere_in_HSE06": {"s": 0.002, "p": 0.038}, "isotropic_a_MHz": {"HSE06": -17.4, "DD-PBE0": -17.0, "r²SCAN": -19.8, "PBEsol": -13.8}, "core's_part_of_a_in_HSE06_MHz": 6.22, "axial_b_MHz": {"HSE06": -7.64, "DD-PBE0": -7.72, "r²SCAN": -8.34, "PBEsol": -8.46}, "principal_values_in_HSE06_MHz": [-32.7, -9.83, -9.78], "axis_of_b_in_HSE06": "0.56 0.63 0.53", "quadrupole_coupling_eQVzz/h_MHz": {"HSE06": -0.53, "DD-PBE0": -0.54, "r²SCAN": -0.54, "PBEsol": -0.59}, "η_in_HSE06": 0.26}, {"nucleus": "¹⁷⁷Hf", "count": 1, "place_Å": "2.33 -0.80 0.66", "from_the_nearest_atom_with_the_most_spin_Å": 2.44, "neighbours": "6 O at 2.06 to 2.18 Å and 1 S at 2.44 Å", "spin_on_each_atom": {"HSE06": -0.002, "DD-PBE0": -0.002, "r²SCAN": -0.003, "PBEsol": 0.001}, "spin_in_its_sphere_in_HSE06": {"p": -0.001, "d": -0.003}, "isotropic_a_MHz": {"HSE06": -13.8, "DD-PBE0": -13.4, "r²SCAN": -16.5, "PBEsol": -10.3}, "axial_b_MHz": {"HSE06": -0.72, "DD-PBE0": -0.7, "r²SCAN": -0.86, "PBEsol": -0.51}, "principal_values_in_HSE06_MHz": [-15.2, -13.3, -12.8], "axis_of_b_in_HSE06": "0.78 -0.54 -0.31"}, {"nucleus": "¹⁷O", "count": 1, "place_Å": "1.08 -2.43 1.26", "from_the_nearest_atom_with_the_most_spin_Å": 2.58, "neighbours": "3 Hf at 2.08 to 2.14 Å", "spin_on_each_atom": {"HSE06": 0.026, "DD-PBE0": 0.027, "r²SCAN": 0.03, "PBEsol": 0.035}, "spin_in_its_sphere_in_HSE06": {"s": 0.001, "p": 0.021}, "isotropic_a_MHz": {"HSE06": -5.92, "DD-PBE0": -5.75, "r²SCAN": -7.0, "PBEsol": -4.53}, "core's_part_of_a_in_HSE06_MHz": 3.5, "axial_b_MHz": {"HSE06": -4.5, "DD-PBE0": -4.6, "r²SCAN": -5.2, "PBEsol": -5.46}, "principal_values_in_HSE06_MHz": [-14.9, -1.53, -1.31], "axis_of_b_in_HSE06": "-0.57 0.78 -0.27", "quadrupole_coupling_eQVzz/h_MHz": {"HSE06": -1.38, "DD-PBE0": -1.34, "r²SCAN": -1.22, "PBEsol": -1.12}, "η_in_HSE06": 0.88}, {"nucleus": "¹⁷⁷Hf", "count": 1, "place_Å": "-1.00 2.12 1.13", "from_the_nearest_atom_with_the_most_spin_Å": 2.43, "neighbours": "6 O at 2.05 to 2.25 Å and 1 S at 2.43 Å", "spin_on_each_atom": {"HSE06": 0.012, "DD-PBE0": 0.012, "r²SCAN": 0.013, "PBEsol": 0.015}, "spin_in_its_sphere_in_HSE06": {"p": 0.001, "d": 0.007}, "isotropic_a_MHz": {"HSE06": 8.42, "DD-PBE0": 8.71, "r²SCAN": 9.03, "PBEsol": 10.0}, "axial_b_MHz": {"HSE06": 3.13, "DD-PBE0": 3.16, "r²SCAN": 3.09, "PBEsol": 3.3}, "principal_values_in_HSE06_MHz": [14.7, 5.64, 4.92], "axis_of_b_in_HSE06": "-0.44 0.85 0.28"}, {"nucleus": "¹⁷O", "count": 1, "place_Å": "1.35 -1.29 -1.19", "from_the_nearest_atom_with_the_most_spin_Å": 3.0, "neighbours": "1 Zr at 2.06 Å and 2 Hf at 2.10 to 2.15 Å", "spin_on_each_atom": {"HSE06": 0.026, "DD-PBE0": 0.026, "r²SCAN": 0.027, "PBEsol": 0.029}, "spin_in_its_sphere_in_HSE06": {"s": 0.001, "p": 0.018}, "isotropic_a_MHz": {"HSE06": -6.12, "DD-PBE0": -5.91, "r²SCAN": -7.31, "PBEsol": -4.46}, "core's_part_of_a_in_HSE06_MHz": 3.0, "axial_b_MHz": {"HSE06": -3.86, "DD-PBE0": -3.87, "r²SCAN": -4.06, "PBEsol": -4.07}, "principal_values_in_HSE06_MHz": [-13.8, -2.28, -2.24], "axis_of_b_in_HSE06": "-0.32 0.33 0.89", "quadrupole_coupling_eQVzz/h_MHz": {"HSE06": 1.76, "DD-PBE0": 1.71, "r²SCAN": 1.53, "PBEsol": 1.43}, "η_in_HSE06": 0.55}], "agreement_between_methods": {"about": "Each is against HSE06. The overlap is 1 − Σ|s − s′|/Σ(|s| + |s′|) over all atoms, and is 1 where their spins are the same. The counts and the mean are over the shells above that have a principal value of 5 MHz or more in HSE06, and the mean is of the changes' sizes, in the principal value whose axis lies nearest to that of HSE06's largest. DD-PBE0 has nearly HSE06's share of exact exchange in this host, so their agreement is little test.", "DD-PBE0": {"overlap_of_the_atoms'_spins": 0.99, "shells_with_the_same_sign_of_a": "8 of 8", "same_strongest_shell": true, "mean_change_in_the_largest_principal_value_percent": 2}, "r²SCAN": {"overlap_of_the_atoms'_spins": 0.97, "shells_with_the_same_sign_of_a": "8 of 8", "same_strongest_shell": true, "mean_change_in_the_largest_principal_value_percent": 10}, "PBEsol": {"overlap_of_the_atoms'_spins": 0.93, "shells_with_the_same_sign_of_a": "8 of 8", "same_strongest_shell": true, "mean_change_in_the_largest_principal_value_percent": 12}}, "host_crystal": {"space_group": "P2_1/c", "primitive_cell_Å": ["5.1136 0.0000 -0.0068", "0.0000 5.1816 0.0000", "-0.8647 0.0000 5.2237"], "supercell_matrix": [[-1, 2, -1], [1, 2, 1], [2, -1, -1]], "nearest_image_Å": 12.4}, "run_times": ["a rough start in PBEsol or PBEsol+U, an HSE06 relaxation, and the couplings in HSE06 and then in the three other methods, in VASP (144 atoms): 11,157 s on 16 vCPUs (AMD EPYC)."]}